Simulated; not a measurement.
{"formula": "Ba2YRuO6", "space_group": "Fm-3m", "property": "relaxed structure and formation energy", "method": {"name": "r²SCAN", "program": "dft", "known_error": "On oxides and halides in our tests, it missed measured formation enthalpies by 0.07 eV per atom and volumes by 1% on average. Its competing phases and elements may have used any of our builds. Put on one zero, their energies agreed within 0.13 meV per atom in nine of ten, but about one magnetic run in fifty ended in another state."}, "notes": ["The hull is built from a list of measured and predicted phases of these elements, in the same method. Most of those were relaxed by a learned potential and then loosely by DFT, which in a few left the potential's cell as it was.", "In our tests the cohesive energies of 22 transition metals missed by 0.4 eV per atom on average, and a compound carries its elements' errors in proportion.", "The formation energy is relative to bcc Ba, hcp Y (ferromagnetic in r²SCAN, unlike the real metal; the moments lower that metal by about 40 meV per Y atom), hcp Ru and O₂ molecules.", "Our list of phases has no other structure of this formula, so none was compared.", "Its gap is called direct or indirect in the zone of the magnetic cell, which is twice as large as the crystal's primitive cell and folds its bands.", "The calculation leaves out spin–orbit coupling, which is strong on Ru, and can change or remove the moments, and with them the order and any gap.", "r²SCAN can choose the wrong magnetic order, or give one to a crystal that really has none."], "caution": "Some of these results are doubtful; see the notes after them.", "values": {"formation_energy_eV_per_atom": -2.753, "energy_above_hull_meV_per_atom": 0, "cohesive_energy_eV_per_atom": 5.91, "band_gap_eV": 0.94, "gap_is_direct": false, "least_direct_gap_eV": 1.14, "density_g_per_cm3": 6.4, "volume_Å3_per_atom": 14.55, "magnetic_order": "antiferromagnetic", "kind_of_order_is_decided_in_this_method": true, "net_moment_μB_per_formula_unit": 0.0, "dimensions_of_bonding": 3, "is_polar": false, "nearest_neighbours_Å": {"Ru–O": 1.96, "Y–O": 2.22, "Ba–O": 2.95}, "neighbours": {"Ba": "12 O at 2.95 Å [BaO₁₂ cuboctahedron]", "Y": "6 O at 2.22 Å [YO₆ octahedron]", "Ru": "6 O at 1.96 Å [RuO₆ octahedron]", "O": "1 Ru at 1.96 Å, 1 Y at 2.22 Å and 4 Ba at 2.95 Å"}, "shortest_distances_of_other_pairs_Å": {"Ba–Y": 3.62, "Ba–Ru": 3.62}, "lowest_mixture_of_other_formulas": [{"formula": "Ba3YRu2O9", "space_group": "P6_3/mmc", "share_of_atoms": 0.375, "formation_energy_eV_per_atom": -2.52, "structure_is_from": "the Materials Project"}, {"formula": "Ba5Ru2O9(O2)", "space_group": "C2/c", "share_of_atoms": 0.225, "formation_energy_eV_per_atom": -2.271, "structure_is_from": "the Materials Project"}, {"formula": "Ba5Ru2O10", "space_group": "C222_1", "share_of_atoms": 0.212, "formation_energy_eV_per_atom": -2.357, "structure_is_by_analogy": true}, {"formula": "Y2O3", "space_group": "Ia-3", "share_of_atoms": 0.188, "formation_energy_eV_per_atom": -3.871, "structure_is_from": "the Materials Project"}], "energy_above_that_mixture_meV_per_atom": -70}, "measured": ["Measured at an unlisted temperature: a = 8.339 Å (Battle and Jones, Journal of Solid State Chemistry 78, 108, 1989; COD 1529601). The relaxed volume is 0.4% larger. In the measured cell, the relaxed fractional coordinates put every atom within 0.01 Å of its measured place.", "The measured magnetic order is antiferromagnetic, in a type I fcc pattern, by neutron diffraction, at low temperature (quoted by Thompson et al., Physical Review B, 2016).", "The measured ordered moment of its Ru atoms is 2.05 μB, at 1.8 K, by polarised neutron scattering, on a powder (Nilsen et al., Physical Review B, 2015).", "Another published value of the ordered moment of its Ru atoms is 2.56 μB, at 5 K, by neutron diffraction, on a powder (Paddison et al., npj Quantum Materials, 2024).", "The measured Néel temperature is 36 K (quoted by Thompson et al., Physical Review B, 2016).", "The measured Weiss temperature is −571 K (quoted by Nilsen et al., Physical Review B, 2015).", "A real order can be non-collinear, or repeat over a longer distance than any of the few arrangements that are calculated.", "An ordered moment that is measured by neutrons includes the orbital part, and in an antiferromagnet is lowered by zero-point fluctuations of the spins, while a calculated one is the spin within a sphere.", "Measured: volume 14.50 Å³/atom (diffraction)."], "structure": {"cell": {"a": 8.349}, "sites": [["Ba", "8c", 0.25, 0.25, 0.25], ["Y", "4a", 0, 0, 0], ["Ru", "4b", 0.5, 0.5, 0.5], ["O", "24e", 0.2658, 0, 0]], "relaxed_in": "r²SCAN", "before_relaxation": {"source": "a guess, made by putting other elements into a known structure and scaling its cell", "space_group": "P2_1/c", "cell": {"a": 5.894, "b": 5.963, "c": 10.198, "beta": 124.91}, "sites": [["Ba", "4e", 0.2593, 0.0374, 0.7505], ["Y", "2a", 0, 0, 0], ["Ru", "2d", 0.5, 0, 0.5], ["O", "4e", 0.19, 0.0207, 0.2663], ["O", "4e", 0.2685, 0.6985, 0.0393], ["O", "4e", 0.3464, 0.228, 0.0419]]}}, "notes_on_the_results": {"notes": ["DFT reaches this structure both by itself and after a learned potential has taken the relaxation's first steps. No distortion of lower symmetry was looked for, except any that an order of spins or orbitals brings, so the crystal may be unstable against one.", "The crystal's relaxation began in space group P2_1/c with 20 atoms in the primitive cell, and ended within 0.03 Å of the higher symmetry of space group Fm-3m.", "Through its 12 O, Ba shares faces with 6 Ba, 4 Y and 4 Ru, and corners with 12 Ba. Through its 6 O, Y shares faces with 8 Ba, and corners with 6 Ru. Through its 6 O, Ru shares faces with 8 Ba, and corners with 6 Y.", "The Ba₅Ru₂O₁₀ in the mixture lies 10 meV per atom below a measured form, which is in space group P6_3/mmc (COD 4030644).", "The relaxed crystal is itself among the listed phases, one from the Materials Project, and the Materials Project or the COD lists a sample in its space group.", "Without a U, the gap in r²SCAN of a compound with moments on an open d shell can be several times too narrow."]}, "run_times": {"relaxation_and_ground_state": ["The learned potential PET-MAD, first guess at the structure, which DFT may not use (20 atoms): 18 s on 4 vCPUs (AMD EPYC).", "r²SCAN single point, 5 runs (20 atoms, 36 k-points): from 11 s (light settings) to 22 s (spin-polarised) on 4 vCPUs (AMD EPYC), summing to 85 s.", "r²SCAN single point, 9 runs (spin-polarised): from 7 s (20 atoms, 48 k-points, light settings) to 26 s (20 atoms, 192 k-points) on 16 vCPUs (AMD EPYC), summing to 2.3 min.", "r²SCAN relaxation, 5 runs (spin-polarised): from 13 s (20 atoms, 36 k-points, 5 steps) to 72 s (40 atoms, 32 k-points, 6 steps) on 16 vCPUs, summing to 2.8 min.", "r²SCAN single point with band energies, 2 runs (20 atoms, 150 k-points, spin-polarised): 13 s (bands at 12 k-points) and 26 s (bands at 68 k-points) on 16 vCPUs (AMD EPYC).", "Together these used 99 vCPU-minutes."]}}